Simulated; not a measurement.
{"material": "amorphous Sn₆₀Zn₂₇In₁₃ oxide", "family": "amorphous oxide semiconductors", "design": {"base": "Sn", "second": "In", "second_percent": 13, "third": "Zn", "third_percent": 27, "fourth": null, "fourth_percent": 0}, "nominal_atomic_percent": {"In": 4.88, "O": 62.48, "Sn": 22.51, "Zn": 10.13}, "method": "One cell of this glass, which learned potentials quenched from the melt and DFT then relaxed. One cell's values scatter about the glass's. Springs kept the hot anions from pairing. So fast a quench leaves more disorder than a real glass has, and the composition may really crystallise or unmix. VASP then calculated the cells in r²SCAN+rVV10 at one k-point, without spin. A cell counts as relaxed if no force is over 0.15 eV/Å. A learned potential proposes how the ions follow a strain or a field, and directions in which it slides are pinned. That can leave one cell's modulus a fifth too high. The moduli are Voigt's averages, an upper bound. Neighbours are counted within 1.32 times the cation's usual distance to its three nearest anions, and their means are over the cations. The mean bond length averages each kind of bond's median. The formation energy is from the elements' crystals and molecules, whose runs had their own cutoff and k-meshes, with no correction. The electrons' responses are plain r²SCAN's. The spectrum is of independent electrons on a finer mesh, with the empty bands raised by HSE06's shift. Tauc's line is fitted where α is 30,000 to 200,000 per cm, and no gap is given where it ends well below the cells' lowest transitions. The index is at 633 nm, from ε∞ in a finite field, with that spectrum's dispersion.", "check_against_measurements": {"summary": "Against measurements on dense films and bulk glasses of oxides and oxynitrides, this method's mean error, and its root-mean-square error in a change, were: density 1% low and 5% (45 cases); Young's modulus 18% low and 21% (29 cases); index 1% high and 3% (34 cases); dielectric constant κ 3% low and 37% (76 cases); Tauc gap 13% low and 23% (31 cases, and 1 with no value). Over amorphous materials of all sorts, they were 1% high and 2% for 50 bond lengths, and 1% high and 13% for 53 coordination numbers. No formation energy or thermal conductivity was compared.", "properties": {"density": {"bar": "met", "least_change_taken_as_resolved": "12%"}, "Young's modulus": {"bar": "missed, with an error in a change of 21% (23% among films), against a bar of 11% and 64% for predicting no change", "least_change_taken_as_resolved": "26%"}, "refractive index": {"bar": "missed, with an error in a change of 4.1% among films, against a bar of 3.5% and 19% for predicting no change", "least_change_taken_as_resolved": "7%"}, "dielectric constant κ": {"bar": "missed, with an error in a change of 37% (45% among films), against a bar of 15% and 90% for predicting no change", "least_change_taken_as_resolved": "57%"}, "mean bond length": {"bar": "missed, with an error in a change of 2.7% among films, against a bar of 2% and 22% for predicting no change", "least_change_taken_as_resolved": "4%"}, "mean coordination number": {"bar": "missed, with an error in a change of 13% (15% among films), against a bar of 10% and 69% for predicting no change", "least_change_taken_as_resolved": "17%"}}}, "atoms_in_the_cell": {"In": 4, "O": 62, "Sn": 23, "Zn": 10}, "density_g_per_cm3": 6.446, "youngs_modulus_gpa": 122.076, "mean_coordination": 5.27, "mean_bond_length_angstrom": 2.046, "formation_energy_ev_per_atom": -1.705, "bulk_modulus_gpa": 116.248, "shear_modulus_gpa": 46.067, "failures": [], "structure_from_the_learned_potential": {"cubic_cell_side_angstrom": 10.783, "positions_angstrom": {"In": [[7.594, 5.758, 0.362], [8.215, 8.644, 9.815], [3.775, 2.843, 9.815], [4.651, 4.42, 2.202]], "O": [[1.115, 10.032, 1.947], [3.453, 0.46, 1.87], [7.568, 8.682, 6.146], [6.902, 8.432, 3.389], [9.328, 9.949, 0.351], [10.074, 4.727, 5.318], [7.213, 1.151, 5.553], [5.468, 2.853, 3.49], [4.668, 2.768, 0.915], [3.691, 8.647, 3.805], [10.003, 1.086, 6.833], [8.477, 3.114, 3.826], [5.49, 5.619, 0.611], [3.842, 6.483, 9.0], [3.371, 3.726, 7.624], [0.001, 1.665, 3.979], [4.297, 6.793, 6.491], [9.829, 1.635, 9.699], [6.354, 8.954, 8.903], [9.449, 9.636, 8.421], [7.409, 5.261, 4.985], [10.38, 7.643, 1.266], [7.563, 7.85, 0.846], [2.557, 4.865, 5.024], [3.85, 1.159, 6.115], [1.378, 10.427, 9.891], [8.451, 3.896, 10.56], [2.144, 7.842, 0.705], [10.246, 4.125, 8.482], [5.562, 0.044, 3.462], [9.426, 7.088, 3.778], [10.754, 2.051, 1.493], [2.456, 2.855, 3.455], [0.825, 7.854, 9.163], [8.561, 10.47, 3.32], [1.398, 2.787, 6.012], [6.632, 6.258, 7.531], [2.874, 5.378, 1.271], [1.668, 1.63, 8.244], [7.482, 5.382, 2.387], [1.831, 7.612, 5.89], [5.213, 3.911, 5.934], [4.535, 8.464, 0.986], [1.746, 3.461, 9.992], [3.709, 9.058, 7.979], [0.05, 4.645, 2.696], [1.451, 5.681, 7.902], [9.698, 6.751, 7.116], [2.073, 0.133, 4.289], [5.512, 3.931, 9.133], [6.172, 10.678, 0.606], [8.664, 6.598, 9.515], [4.706, 5.961, 3.593], [10.252, 9.359, 5.19], [7.629, 1.811, 1.492], [5.301, 9.655, 5.842], [1.346, 10.165, 7.075], [7.265, 1.192, 8.977], [7.736, 3.472, 7.018], [1.597, 7.001, 3.357], [0.084, 5.312, 0.059], [4.223, 0.934, 9.16]], "Sn": [[9.111, 1.519, 2.772], [0.851, 3.849, 4.393], [0.425, 9.115, 0.193], [8.399, 5.337, 6.749], [1.364, 3.628, 7.927], [1.643, 1.181, 2.562], [10.53, 6.159, 8.954], [4.93, 5.121, 7.651], [0.444, 0.248, 5.453], [3.062, 0.202, 7.761], [3.007, 9.228, 2.055], [5.798, 8.241, 7.134], [0.062, 0.341, 8.556], [10.449, 3.316, 10.565], [7.006, 10.024, 4.675], [2.401, 7.516, 7.802], [3.205, 6.808, 4.618], [1.009, 6.206, 1.628], [3.45, 3.024, 5.529], [5.587, 1.306, 1.936], [6.841, 3.094, 5.039], [9.011, 5.158, 3.599], [3.932, 6.746, 0.185]], "Zn": [[8.14, 1.312, 7.261], [7.263, 3.127, 9.238], [8.271, 0.798, 10.688], [6.247, 9.024, 1.64], [9.377, 8.68, 6.763], [6.492, 6.617, 3.647], [8.841, 8.428, 2.418], [3.97, 10.465, 4.69], [0.248, 7.685, 4.659], [5.791, 10.712, 9.482]]}}, "structure_relaxed_by_dft": {"cubic_cell_side_angstrom": 10.76, "positions_angstrom": {"In": [[7.564, 5.731, 0.363], [8.2, 8.621, 9.796], [3.754, 2.861, 9.801], [4.577, 4.39, 2.223]], "O": [[1.12, 10.032, 1.951], [3.451, 0.5, 1.812], [7.554, 8.66, 6.129], [6.868, 8.402, 3.385], [9.307, 9.94, 0.357], [10.074, 4.704, 5.32], [7.196, 1.131, 5.537], [5.439, 2.836, 3.512], [4.661, 2.771, 0.911], [3.63, 8.621, 3.758], [9.987, 1.093, 6.813], [8.457, 3.089, 3.831], [5.47, 5.614, 0.652], [3.846, 6.471, 8.985], [3.36, 3.717, 7.614], [0.013, 1.671, 3.945], [4.299, 6.775, 6.472], [9.791, 1.634, 9.665], [6.343, 8.921, 8.884], [9.436, 9.61, 8.402], [7.405, 5.233, 5.002], [10.358, 7.633, 1.28], [7.56, 7.816, 0.846], [2.577, 4.846, 5.051], [3.871, 1.156, 6.129], [1.389, 10.422, 9.882], [8.42, 3.88, 10.531], [2.14, 7.824, 0.733], [10.198, 4.139, 8.419], [5.522, 0.036, 3.446], [9.392, 7.064, 3.792], [10.723, 2.045, 1.46], [2.47, 2.897, 3.391], [0.837, 7.855, 9.161], [8.53, 10.442, 3.296], [1.401, 2.76, 5.97], [6.635, 6.23, 7.52], [2.848, 5.344, 1.244], [1.656, 1.633, 8.21], [7.469, 5.346, 2.387], [1.838, 7.62, 5.888], [5.215, 3.894, 5.943], [4.54, 8.485, 0.917], [1.708, 3.444, 9.966], [3.714, 9.044, 7.99], [0.025, 4.605, 2.669], [1.466, 5.673, 7.894], [9.703, 6.749, 7.079], [2.098, 0.2, 4.274], [5.499, 3.935, 9.135], [6.194, 10.664, 0.604], [8.637, 6.576, 9.473], [4.687, 5.949, 3.581], [10.239, 9.37, 5.147], [7.608, 1.834, 1.497], [5.27, 9.604, 5.821], [1.352, 10.14, 7.057], [7.226, 1.172, 8.946], [7.727, 3.437, 7.021], [1.551, 6.845, 3.408], [0.064, 5.313, 0.05], [4.204, 0.946, 9.167]], "Sn": [[9.098, 1.513, 2.759], [0.879, 3.876, 4.371], [0.421, 9.111, 0.21], [8.417, 5.299, 6.769], [1.348, 3.623, 7.89], [1.645, 1.213, 2.531], [10.515, 6.164, 8.93], [4.926, 5.106, 7.638], [0.464, 0.28, 5.438], [3.061, 0.204, 7.76], [3.033, 9.259, 2.002], [5.796, 8.205, 7.117], [0.06, 0.342, 8.54], [10.412, 3.314, 10.531], [6.981, 9.996, 4.658], [2.404, 7.513, 7.797], [3.197, 6.794, 4.613], [0.993, 6.183, 1.624], [3.462, 3.004, 5.523], [5.588, 1.319, 1.932], [6.83, 3.079, 5.042], [8.989, 5.134, 3.609], [3.921, 6.732, 0.192]], "Zn": [[8.125, 1.296, 7.251], [7.238, 3.105, 9.197], [8.217, 0.792, 10.662], [6.248, 9.0, 1.631], [9.369, 8.681, 6.726], [6.484, 6.581, 3.652], [8.822, 8.406, 2.43], [3.945, 10.429, 4.689], [0.242, 7.66, 4.673], [5.753, 10.669, 9.466]]}}, "run_times": ["melt and quench on the learned potential PET-MAD-S 1.6 (with VASP's single points, to correct its pressure), 6 runs (96 to 101 atoms): 3,708 to 5,629 s each on 16 vCPUs (AMD EPYC).", "r²SCAN+rVV10 relaxation in VASP, 6 runs (96 to 101 atoms): 938 to 3,027 s each on 16 vCPUs (AMD EPYC, Intel Xeon).", "r²SCAN response to a field in VASP, 4 runs (96 to 101 atoms): 3,772 to 4,270 s each on 16 vCPUs (AMD EPYC).", "r²SCAN+rVV10 force constants in VASP, 4 runs (96 to 101 atoms): 1,500 to 2,591 s each on 16 vCPUs (AMD EPYC, Intel Xeon).", "r²SCAN+rVV10 elastic constants in VASP, 6 runs (96 to 101 atoms): 2,881 to 4,457 s each on 16 vCPUs (AMD EPYC).", "HSE06 levels in VASP, 4 runs (96 to 101 atoms): 243 to 428 s each on 16 vCPUs (AMD EPYC).", "r²SCAN optical spectrum in VASP, 4 runs (96 to 101 atoms): 1,903 to 3,599 s each on 16 vCPUs (AMD EPYC)."]}